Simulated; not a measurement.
{"formula": "Y2ScZrP4", "space_group": "P2/m", "property": "relaxed structure and formation energy", "method": {"name": "r²SCAN", "program": "dft", "known_error": "On compounds other than oxides and halides in our tests, it missed measured formation enthalpies by 0.06 eV per atom and volumes by 1.6% on average. Its competing phases and elements may have used any of our builds. Put on one zero, their energies agreed within 0.13 meV per atom in nine of ten, but about one magnetic run in fifty ended in another state."}, "notes": ["A learned potential took the relaxation's first steps, and DFT finished it. No distortion of lower symmetry was looked for, except any that an order of spins or orbitals brings, so the crystal may be unstable against one.", "The hull is built from a list of measured and predicted phases of these elements, in the same method. Most of those were relaxed by a learned potential and then loosely by DFT, which in a few left the potential's cell as it was.", "In our tests the cohesive energies of 22 transition metals missed by 0.4 eV per atom on average, and a compound carries its elements' errors in proportion.", "The states at the Fermi level are averaged over about 0.1 eV.", "A label such as Y1 counts that element's sites, in the structure's order.", "Our list of phases has no other structure of this formula, so none was compared."], "values": {"formation_energy_eV_per_atom": -1.746, "energy_above_hull_meV_per_atom": 8, "cohesive_energy_eV_per_atom": 5.68, "band_gap_eV": 0.0, "states_at_fermi_level_per_eV_per_atom": 0.2, "unenhanced_sommerfeld_coefficient_mJ_per_K2_per_mol_of_atoms": 0.48, "density_g_per_cm3": 4.42, "volume_Å3_per_atom": 20.58, "magnetic_order": "none", "dimensions_of_bonding": 3, "is_polar": false, "nearest_neighbours_Å": {"Sc–P": 2.68, "Zr–P": 2.68, "Y–P": 2.8}, "neighbours": {"Y1": "6 P at 2.80 Å [YP₆ octahedron]", "Y2": "6 P at 2.80 Å [YP₆ octahedron]", "Sc": "6 P (2 at 2.68 and 4 at 2.69 Å) [ScP₆ octahedron]", "Zr": "6 P at 2.68 Å [ZrP₆ octahedron]", "P1": "1 Zr at 2.68 Å, 2 Sc at 2.69 Å and 3 Y at 2.80 Å", "P2": "2 Zr at 2.68 Å, 1 Sc at 2.68 Å and 3 Y at 2.80 Å"}, "shortest_distances_of_other_pairs_Å": {"Y–Y": 3.87, "Sc–Sc": 3.87, "Zr–Zr": 3.87, "Sc–Zr": 3.87, "Y–Sc": 3.88, "Y–Zr": 3.88}, "lowest_mixture_of_other_formulas": [{"formula": "YP", "space_group": "Fm-3m", "share_of_atoms": 0.5, "formation_energy_eV_per_atom": -1.872, "structure_is_from": "the Materials Project"}, {"formula": "Sc2ZrP3", "space_group": "Pnma", "share_of_atoms": 0.375, "formation_energy_eV_per_atom": -1.663, "structure_is_from": "Alexandria"}, {"formula": "ZrP", "space_group": "P6_3/mmc", "share_of_atoms": 0.125, "formation_energy_eV_per_atom": -1.557, "structure_is_from": "the Materials Project"}], "energy_above_that_mixture_meV_per_atom": 8}, "structure": {"cell": {"a": 6.707, "b": 3.871, "c": 6.721, "beta": 109.34}, "sites": [["Y", "1a", 0, 0, 0], ["Y", "1e", 0.5, 0.5, 0], ["Sc", "1f", 0, 0.5, 0.5], ["Zr", "1g", 0.5, 0, 0.5], ["P", "2m", 0.2454, 0, 0.734], ["P", "2n", 0.2556, 0.5, 0.2657]], "relaxed_in": "r²SCAN", "before_relaxation": {"source": "a calculated one from the Alexandria database", "space_group": "P2/m", "cell": {"a": 6.7, "b": 3.871, "c": 6.72, "beta": 109.33}, "sites": [["Y", "1a", 0, 0, 0], ["Y", "1e", 0.5, 0.5, 0], ["Sc", "1f", 0, 0.5, 0.5], ["Zr", "1g", 0.5, 0, 0.5], ["P", "2m", 0.2449, 0, 0.7339], ["P", "2n", 0.255, 0.5, 0.2655]]}}, "notes_on_the_results": {"notes": ["Through its 6 P, Y1 shares edges with 6 Y, 4 Sc and 2 Zr, and corners with 6 Zr. Through its 6 P, Y2 shares edges with 6 Y, 2 Sc and 4 Zr, and corners with 6 Sc. Through its 6 P, Sc shares edges with 6 Y, 2 Sc and 4 Zr, and corners with 6 Y. Through its 6 P, Zr shares edges with 6 Y, 4 Sc and 2 Zr, and corners with 6 Y.", "The formation energy is relative to hcp Y (ferromagnetic in r²SCAN, unlike the real metal; the moments lower that metal by about 40 meV per Y atom), hcp Sc (ferromagnetic in r²SCAN, unlike the real metal; the moments lower that metal by about 40 meV per Sc atom), ω-Zr (lower in r²SCAN than its usual form) and black P (measured enthalpies usually start from red P or else from white P, which lies higher).", "No lower state came from starting with parallel or opposed spins."]}, "run_times": {"relaxation_and_ground_state": ["The learned potential PET-MAD, first guess at the structure, which DFT may not use (8 atoms): 10 s on 4 vCPUs (AMD EPYC).", "r²SCAN single point, 6 runs (8 atoms): from 6 s (240 k-points, light settings) to 11 s (54 k-points, spin-polarised) on 4 vCPUs (AMD EPYC), summing to 49 s.", "r²SCAN single point, 8 runs: from 7 s (8 atoms, 224 k-points, spin-polarised, light settings) to 13 s (16 atoms, 120 k-points, spin-polarised, light settings) on 16 vCPUs (AMD EPYC), summing to 76 s.", "r²SCAN relaxation (8 atoms, 240 k-points, 5 steps): 11 s on 16 vCPUs (AMD EPYC).", "r²SCAN single point with band energies (8 atoms, 250 k-points, bands at 384 k-points): 10 s on 16 vCPUs (AMD EPYC).", "Together these used 30 vCPU-minutes."]}}